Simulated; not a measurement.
{"material": "amorphous Si₇₁H₂₉ at 2.209 g/cm³", "family": "covalent amorphous films", "design": {"base": "Si", "second": "H", "second_percent": 29, "third": null, "third_percent": 0, "fourth": null, "fourth_percent": 0, "packing": 101}, "nominal_atomic_percent": {"H": 29.0, "Si": 71.0}, "method": "One cell of this glass, which learned potentials quenched from the melt and DFT then relaxed. One cell's values scatter about the glass's. Springs hindered gas molecules from forming while it was hot, and where there is Si they also hinder any O from bonding to C or H. The density is an input. So fast a quench leaves far more dangling bonds than a real film has, and the composition may really crystallise or unmix. VASP then calculated the cells in r²SCAN+rVV10 at one k-point, without spin. A cell counts as relaxed if no force is over 0.15 eV/Å. A learned potential proposes how the ions follow a strain or a field, and directions in which it slides are pinned. That can leave one cell's modulus a fifth too high. The moduli are Voigt's averages, an upper bound. Neighbours are counted within 0.4 Å of the sum of their covalent radii but not across four-membered rings, and their means are over the atoms other than hydrogen. The mean bond length averages each kind of bond's median, and leaves out bonds to hydrogen. The formation energy is from the elements' crystals and molecules, whose runs had their own cutoff and k-meshes, with no correction. The electrons' responses are plain r²SCAN's. ε∞ and the Born charges are from our DFT code, by perturbation theory on a 6×6×6 mesh, and the ions' part of κ from its r²SCAN+rVV10 forces at one k-point, all with the cells as VASP had relaxed them. VASP's spectrum, of independent electrons on a 2×2×2 mesh, serves only to test each cell's gap and ε∞. No index is given.", "check_against_measurements": {"summary": "Against measurements on deposited films, at their measured densities, this method's mean error, and its root-mean-square error in a change, were: Young's modulus 15% high and 31% (9 cases, and 4 with no value); index 31% high and 76% (10 cases, and 7 with no value); dielectric constant κ 4% low and 23% (13 cases, and 1 with no value). Over amorphous materials of all sorts, they were 1% high and 2% for 50 bond lengths, and 1% high and 13% for 53 coordination numbers. The index did no better than predicting no change. No formation energy or thermal conductivity was compared. Those cases had ε∞, the Born charges and the forces from VASP, so κ with our DFT code's hasn't been compared with measurements.", "properties": {"Young's modulus": {"bar": "missed, with an error in a change of 31%, against a bar of 22% and 143% for predicting no change", "least_change_taken_as_resolved": "37%"}, "dielectric constant κ": {"bar": "missed, with an error in a change of 23%, against a bar of 15% and 40% for predicting no change", "least_change_taken_as_resolved": "27%"}, "mean bond length": {"bar": "missed, with an error in a change of 2.7% among films, against a bar of 2% and 22% for predicting no change", "least_change_taken_as_resolved": "4%"}, "mean coordination number": {"bar": "missed, with an error in a change of 13% (15% among films), against a bar of 10% and 69% for predicting no change", "least_change_taken_as_resolved": "17%"}}, "failed": {"refractive index": "an error in a change of 76%, against a bar of 3.5% and 18% for predicting no change"}}, "atoms_in_the_cell": {"H": 36, "Si": 88}, "density_g_per_cm3": 2.209, "youngs_modulus_gpa": 91.92, "mean_coordination": 4.0, "mean_bond_length_angstrom": 2.325, "formation_energy_ev_per_atom": 0.239, "pressure_gpa": 4.443, "static_dielectric_constant": 18.915, "bulk_modulus_gpa": 70.515, "shear_modulus_gpa": 35.83, "electronic_dielectric_constant": 16.454, "hse06_gap_between_levels_at_gamma_ev": 0.712, "failures": [], "structure_from_the_learned_potential": {"cubic_cell_side_angstrom": 12.353, "positions_angstrom": {"H": [[4.746, 4.884, 1.38], [10.34, 9.81, 5.564], [9.886, 0.79, 10.916], [0.773, 1.961, 5.304], [1.89, 9.349, 6.931], [6.097, 3.687, 3.664], [5.519, 0.09, 3.366], [6.771, 10.053, 4.294], [9.189, 1.406, 1.679], [10.047, 7.739, 4.501], [11.991, 5.779, 11.031], [10.076, 4.543, 9.391], [8.288, 8.945, 5.383], [8.026, 8.658, 1.282], [5.428, 4.415, 11.526], [9.174, 5.194, 2.881], [7.499, 3.718, 11.494], [7.664, 11.332, 2.108], [2.321, 0.857, 3.824], [4.107, 2.719, 12.319], [8.065, 6.635, 4.933], [5.856, 6.96, 0.845], [5.029, 5.112, 9.39], [4.592, 6.21, 2.936], [10.752, 3.344, 6.341], [0.002, 10.127, 11.251], [7.527, 11.564, 3.885], [11.101, 8.529, 10.508], [10.24, 2.003, 5.179], [6.475, 5.806, 3.44], [10.842, 1.024, 1.317], [2.512, 2.596, 6.385], [2.947, 0.564, 11.498], [10.267, 1.614, 8.196], [3.408, 5.853, 7.997], [8.947, 4.69, 0.546]], "Si": [[5.874, 8.901, 4.066], [2.207, 11.175, 0.803], [0.59, 11.577, 5.616], [10.134, 10.86, 8.873], [9.594, 0.408, 7.614], [5.163, 3.793, 8.475], [8.092, 9.783, 8.619], [2.454, 9.017, 10.033], [3.149, 3.424, 11.414], [5.661, 11.797, 10.842], [2.798, 5.72, 11.613], [11.807, 3.437, 3.098], [1.885, 6.057, 1.367], [10.216, 10.665, 0.404], [4.52, 8.597, 5.947], [7.205, 0.826, 11.934], [0.992, 5.769, 10.153], [8.248, 2.118, 2.576], [7.99, 8.606, 10.574], [5.93, 7.17, 7.153], [4.906, 0.717, 2.17], [0.413, 7.666, 4.877], [10.281, 3.545, 10.673], [1.046, 7.669, 8.823], [9.076, 5.739, 8.779], [4.494, 10.523, 7.328], [2.702, 7.262, 5.173], [4.058, 7.547, 10.862], [1.387, 0.944, 1.139], [6.375, 2.205, 1.241], [11.857, 1.233, 2.384], [5.128, 8.203, 0.443], [0.482, 0.252, 10.044], [1.103, 3.815, 8.891], [8.199, 2.596, 10.819], [9.539, 3.87, 3.462], [4.245, 0.05, 6.043], [2.737, 10.985, 8.788], [12.177, 2.411, 10.144], [7.263, 7.022, 3.743], [9.807, 4.293, 5.703], [6.121, 1.322, 5.675], [5.911, 4.914, 6.55], [0.504, 9.42, 6.359], [10.147, 7.352, 7.531], [5.657, 6.638, 9.452], [11.318, 6.099, 5.99], [2.949, 1.781, 2.616], [4.526, 11.287, 0.758], [2.772, 1.414, 7.256], [7.995, 11.267, 0.669], [9.623, 9.164, 4.419], [7.778, 0.616, 4.265], [8.071, 4.338, 7.241], [2.218, 6.325, 7.218], [0.376, 8.966, 2.991], [1.082, 2.689, 12.075], [10.608, 7.157, 0.817], [3.108, 3.654, 3.994], [7.236, 0.772, 7.686], [7.225, 2.765, 8.759], [2.382, 10.17, 2.902], [3.201, 5.894, 3.313], [10.06, 8.677, 11.571], [0.352, 4.328, 1.19], [0.639, 4.701, 6.817], [5.299, 3.411, 4.898], [10.755, 11.932, 10.855], [3.286, 2.622, 9.208], [11.362, 12.051, 3.996], [10.824, 10.249, 2.681], [3.588, 0.353, 10.176], [0.96, 3.391, 4.925], [11.006, 5.112, 12.216], [11.55, 9.044, 8.212], [6.558, 9.797, 11.932], [7.778, 5.649, 0.424], [1.189, 9.522, 11.888], [4.484, 9.43, 2.262], [7.668, 6.347, 10.517], [2.612, 11.795, 4.541], [0.484, 7.849, 1.029], [1.014, 12.318, 7.801], [8.054, 8.218, 6.933], [9.778, 0.609, 5.338], [8.512, 7.353, 1.826], [6.311, 11.221, 8.625], [5.872, 4.348, 0.586]]}}, "structure_relaxed_by_dft": {"cubic_cell_side_angstrom": 12.353, "positions_angstrom": {"H": [[4.679, 4.864, 1.188], [8.649, 10.303, 4.338], [9.786, 0.688, 10.761], [0.735, 1.896, 5.362], [1.891, 9.315, 6.837], [6.045, 3.697, 3.629], [5.368, 0.507, 3.521], [6.801, 9.817, 4.242], [9.15, 1.341, 1.728], [10.443, 8.951, 5.057], [11.964, 5.852, 10.958], [10.215, 4.67, 9.422], [8.073, 8.702, 5.578], [8.031, 8.768, 1.613], [5.438, 4.194, 11.367], [9.102, 5.158, 2.995], [7.71, 3.861, 11.677], [7.824, 11.365, 2.117], [2.32, 0.806, 3.722], [4.021, 2.728, 0.153], [7.812, 6.195, 4.955], [6.431, 7.187, 0.721], [4.971, 5.097, 9.428], [4.589, 6.114, 2.887], [10.818, 3.178, 6.342], [0.042, 10.181, 11.285], [7.067, 11.565, 3.731], [11.065, 8.442, 10.542], [9.76, 1.917, 5.237], [6.49, 5.657, 3.036], [10.812, 1.184, 1.382], [2.523, 2.648, 6.466], [3.22, 0.346, 11.64], [10.512, 1.56, 7.963], [3.422, 5.863, 7.989], [9.608, 3.978, 1.104]], "Si": [[5.89, 8.66, 4.102], [2.299, 11.122, 0.853], [0.631, 11.606, 5.64], [10.2, 10.814, 8.799], [9.694, 0.375, 7.542], [5.12, 3.766, 8.51], [8.155, 9.74, 8.552], [2.503, 9.014, 10.05], [3.147, 3.414, 11.501], [5.901, 11.893, 10.474], [2.762, 5.703, 11.64], [11.832, 3.535, 3.196], [1.834, 6.076, 1.359], [10.271, 10.675, 0.332], [4.476, 8.553, 5.939], [7.282, 0.859, 11.864], [0.909, 5.801, 10.211], [8.195, 2.078, 2.595], [7.921, 8.692, 10.578], [5.871, 7.132, 7.153], [4.901, 0.784, 2.139], [0.351, 7.602, 4.834], [10.347, 3.634, 10.679], [1.1, 7.654, 8.825], [9.06, 5.741, 8.864], [4.509, 10.531, 7.244], [2.664, 7.201, 5.14], [4.074, 7.494, 10.906], [1.34, 0.876, 1.114], [6.377, 2.244, 1.158], [11.875, 1.361, 2.415], [5.271, 8.303, 0.377], [0.505, 0.269, 10.076], [1.162, 3.834, 8.945], [8.265, 2.707, 10.887], [9.51, 3.82, 3.509], [4.236, 0.105, 6.014], [2.85, 10.981, 8.823], [12.203, 2.437, 10.153], [7.219, 6.759, 3.705], [9.852, 4.159, 5.758], [6.124, 1.39, 5.691], [5.921, 4.867, 6.581], [0.498, 9.405, 6.273], [10.139, 7.291, 7.552], [5.621, 6.624, 9.416], [11.293, 6.029, 6.004], [2.911, 1.814, 2.522], [4.648, 11.108, 1.04], [2.835, 1.455, 7.309], [8.066, 11.33, 0.659], [9.675, 9.357, 3.843], [7.601, 0.504, 4.194], [8.105, 4.314, 7.286], [2.223, 6.313, 7.205], [0.434, 8.925, 2.951], [1.055, 2.698, 12.123], [10.479, 7.077, 0.843], [3.059, 3.617, 4.003], [7.369, 0.898, 7.63], [7.22, 2.816, 8.853], [2.436, 10.049, 2.928], [3.187, 5.845, 3.274], [9.998, 8.63, 11.582], [0.304, 4.346, 1.22], [0.641, 4.68, 6.877], [5.267, 3.431, 4.879], [10.766, 11.911, 10.767], [3.308, 2.557, 9.328], [11.437, 12.181, 4.028], [11.167, 10.481, 2.518], [3.727, 0.316, 10.232], [0.964, 3.331, 5.012], [10.568, 4.824, 0.314], [11.583, 8.995, 8.157], [6.465, 10.088, 11.863], [7.583, 5.965, 0.454], [1.211, 9.513, 11.907], [4.486, 9.177, 2.366], [7.6, 6.406, 10.515], [2.644, 11.771, 4.49], [0.398, 7.817, 0.971], [1.108, 12.304, 7.843], [8.02, 8.112, 6.939], [9.617, 0.424, 5.252], [8.824, 7.749, 2.39], [6.463, 11.246, 8.32], [5.871, 4.382, 0.433]]}}, "run_times": ["melt and quenches on learned NEPs in LAMMPS, and an anneal on PET-MAD-S 1.6, 6 runs (124 to 125 atoms): 6,693 to 6,992 s each on 4 vCPUs (AMD EPYC).", "r²SCAN response to a field in our DFT code, 2 runs (124 atoms): 118 to 128 s each on one H100.", "r²SCAN+rVV10 force constants in our DFT code, along moves proposed by the learned potential PET-MAD-S 1.6, 2 runs (124 atoms): 214 to 708 s each on 8 vCPUs (Intel Xeon)."]}